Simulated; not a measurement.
{"material": "amorphous Ge₄₀Ga₁₁Se₄₉", "nominal_atomic_percent": {"Ga": 11.0, "Ge": 40.0, "Se": 49.0}, "how_its_cells_were_made": "A learned potential (a NEP) cooled 6 melts of about 100 atoms (starting temperature 1200 K) at 0.7 K/ps, under 0.3 GPa, and another, PET-MAD, annealed them. VASP, in r²SCAN+rVV10 without spin, then relaxed each glass's atoms and volume at 0 K. The melts were cooled under a load, which was chosen to bring six trial glasses near their measured densities. So fast a quench leaves more disorder than a real glass has, and the composition may really crystallise or unmix.", "cells": 6, "density": {"method": "The volume that VASP's r²SCAN+rVV10 gave after the learned potential's quench.", "known_error": "It was about 4% under the measured density in 32 chalcogenide glasses and films.", "g_per_cm3": 4.84}, "thermal_conductivity": {"method": "Calculated by the harmonic theory of Allen and Feldman, in r²SCAN+rVV10 without spin, by our plane-wave PAW DFT code. That relaxed each cell's atoms again at its volume, to 0.003 eV/Å, and found its force constants by perturbation theory, at 420 eV and Γ. They were interpolated to 4×4×4 wavevectors, with the long-ranged forces of the Born charges. Those forces are left out in cells 1, 3 and 4, where the filled and empty levels at that k-point, which may be a defect's, lie within 0.5 eV, and the levels there are smeared by 0.05 eV. A mode's diffusivity sums its couplings to the others by the heat flux, and we gave that sum's delta function a Gaussian's standard deviation of 0.42 to 0.47 meV, which is four spacings of the lower half of the modes. The modes have Bose–Einstein statistics, and the structure is frozen at every temperature. Anharmonicity, the long free paths of sound waves, any electrons' heat and a film's interfaces are left out.", "known_error": "It usually reads low, and it failed its check on changes. For about 35 chalcogenide glasses and films at room temperature, it gave a median of about 0.75 of the measured value, and 0.6 to 1.15 for eight in ten. Most bulk selenides read about 0.7, as did Ge₂Sb₂Te₅, the best-measured film, while one laboratory's films and two Te-rich glasses mostly read high. It followed the changes among bulk Ge–Ga–Se glasses, but among like tellurides it did worse than assuming none. Other temperatures are unchecked, and many such glasses soften or crystallise below 600 K.", "numerical_tests": "In tests on about ten chalcogenide cells, another k-point moved the value at 300 K by up to 4%, and the recommended 500 eV by about 1% at most. Leaving out the Born charges' forces lowered it by 2 to 6%. VASP's force constants, with our own sum, gave 7% more in one cell. Twice the atoms moved GeSe₂'s by −1 ± 3%.", "at_300_k_w_per_m_k": 0.217, "its_standard_error_over_the_cells": 0.004, "by_cell_at_300_k_w_per_m_k": {"1": 0.215, "2": 0.232, "3": 0.2, "4": 0.219, "5": 0.224, "6": 0.213}, "thermal_diffusivity_at_300_k_mm2_per_s": 0.143, "by_temperature_w_per_m_k": {"100 K": 0.189, "150 K": 0.205, "200 K": 0.212, "250 K": 0.215, "300 K": 0.217, "400 K": 0.219, "500 K": 0.22, "600 K": 0.221}}, "minimum_thermal_conductivity": {"method": "Cahill and Pohl's formula, for comparison, with the speeds of sound from Voigt's averages of VASP's r²SCAN+rVV10 elastic constants. For those a learned potential proposed how the ions follow a strain.", "known_error": "It reads high. For about 35 chalcogenides, the value at 300 K was a median 1.3 times the measured one, and 1.1 to 2.1 for eight in ten. Such cells' Young's moduli average about 14% under the measured ones, so the speeds are probably a little low.", "longitudinal_and_transverse_speeds_km_per_s": [3.05, 1.69], "at_300_k_w_per_m_k": 0.4, "at_high_temperature_w_per_m_k": 0.41}, "thermodynamics": {"method": "Our harmonic sums over the same r²SCAN+rVV10 modes of our DFT code, at constant volume.", "known_error": "They weren't checked against measurements. They leave out anharmonicity, expansion, the glass transition and the configurational entropy.", "heat_capacity_j_per_g_k": {"100 K": 0.229, "150 K": 0.275, "200 K": 0.297, "250 K": 0.308, "300 K": 0.315, "400 K": 0.321, "500 K": 0.325, "600 K": 0.327}, "vibrational_entropy_at_300_k_j_per_k_and_mole_of_atoms": 39.2, "zero_point_energy_mev_per_atom": 27.0}, "vibrations": {"method": "Our sums over the same harmonic r²SCAN+rVV10 modes and Allen–Feldman diffusivities of our DFT code, with the cells pooled. A participation ratio is 1 where all atoms share a mode's energy equally.", "known_error": "They weren't checked against measurements. In four cells of various glasses, VASP's wavenumbers agreed within about 5 cm⁻¹ (root mean square). So small a cell describes the lowest band poorly, and overstates a localised mode's participation ratio.", "columns": ["per cent of the modes", "their mean diffusivity in mm²/s", "per cent of the conductivity at 300 K", "their mean participation ratio at Γ", "per cent of the infrared intensity at Γ, by the Born charges of cells 2, 5 and 6"], "by_wavenumber_per_cm": {"0 to 20": [0.9, 0.916, 5.7, 0.28, 0.0], "20 to 40": [5.6, 0.382, 15.6, 0.44, 1.5], "40 to 60": [9.2, 0.282, 18.9, 0.48, 2.0], "60 to 80": [11.4, 0.228, 18.9, 0.51, 3.5], "80 to 100": [10.9, 0.178, 14.1, 0.51, 4.8], "100 to 120": [8.3, 0.124, 7.4, 0.43, 4.6], "120 to 140": [4.9, 0.078, 2.7, 0.29, 7.5], "140 to 160": [5.1, 0.071, 2.6, 0.26, 8.8], "160 to 180": [6.7, 0.062, 2.9, 0.27, 10.6], "180 to 200": [7.8, 0.063, 3.4, 0.27, 13.1], "200 to 220": [7.1, 0.057, 2.8, 0.28, 12.6], "220 to 240": [7.2, 0.049, 2.3, 0.24, 11.3], "240 to 260": [6.6, 0.038, 1.7, 0.2, 11.0], "260 to 280": [5.1, 0.024, 0.8, 0.13, 4.7], "280 to 300": [2.8, 0.011, 0.2, 0.07, 3.5], "300 to 320": [0.5, 0.003, 0.0, 0.03, 0.6]}}, "dielectric_response": {"method": "Perturbation theory in r²SCAN+rVV10 by our DFT code, on one shifted k-point, with the ions' part from the harmonic modes at Γ. One soft mode can dominate that part in a cell, so these are medians over cells 2, 5 and 6.", "known_error": "These weren't checked against measurements, and defect levels in a quenched cell's gap can inflate them. In 99 chalcogenide cells the electronic constant was a median 6% above that of a method in VASP, and the static one 9%. In cells 2, 5 and 6, the program warned that the k-points may be too few for this response.", "electronic_dielectric_constant": 11.4, "static_dielectric_constant": 21.5, "mean_born_charges_e": {"Ga": 2.6, "Ge": 1.76, "Se": -2.06}}, "run_times": ["r²SCAN+rVV10 relaxation, perturbation theory and Allen–Feldman sums in our DFT code, 3 runs (97 to 103 atoms): 1,913 to 3,800 s each on 16 vCPUs (AMD EPYC).", "r²SCAN+rVV10 relaxation, perturbation theory with a field and Allen–Feldman sums in our DFT code, 3 runs (97 to 103 atoms): 2,938 to 4,289 s each on 16 vCPUs (AMD EPYC)."]}